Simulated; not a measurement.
{"formula": "Pt2InSb", "space_group": "P-6m2", "property": "orbital make-up of the electronic states", "method": {"name": "r²SCAN, with Löwdin's projections of the states", "program": "our DFT code", "known_error": "In our tests on 61 crystals, our DFT code and VASP agreed within 0.05 eV on a centre and 1 point on a share nine times in ten, but another choice of orbitals often changes a share by 10 to 60% of itself, and typically moves a centre by 0.1 eV, or by 0.3 for an early metal's d and 0.7 for a metal's p."}, "notes": ["Our DFT code projects the states on free atoms' orbitals, made orthogonal by Löwdin's method, and our own script averages over energy, so counts and shares are approximate.", "A shell's centre is the mean energy of the middle 80% of its filled states, over all its element's atoms, and its marks are the means around their 10% and 90% points. Its count includes its share of the bonds, so a formally empty shell has one too.", "Energies are from the Fermi level, and states are counted down to −12 eV, or −17 for In 5s, In 5p, Sb 5s and Sb 5p. A shell may have gaps between its marks, so its centre is a mean and needn't be a level. Weight in a distant band can pull a mark far out, and the centre too.", "Densities of states are of both spins, and are converged to about 5%, except beside narrow peaks and in dips. Those at the Fermi level are averaged over about 0.1 eV, so beside a steep edge they take in its tail.", "The rest of the states lies in shells that aren't named, such as most elements' outer s, or in no orbital, as between the atoms. Most metals' empty p shells aren't projected on, so their neighbours' counts and shares take in part of that weight.", "These states are calculated without spin–orbit coupling, which would split In 5p, Pt 5d and Sb 5p."], "values": {"filled_shells": {"Pt 5d": {"electrons_per_atom": 9.0, "centre_eV": -3.63, "lower_mark_eV": -5.7, "upper_mark_eV": -1.9}, "In 5s": {"electrons_per_atom": 1.2, "centre_eV": -6.0, "lower_mark_eV": -7.9, "upper_mark_eV": -1.9}, "In 5p": {"electrons_per_atom": 2.0, "centre_eV": -3.7, "lower_mark_eV": null, "upper_mark_eV": -0.7}, "Sb 5s": {"electrons_per_atom": 1.7, "centre_eV": -9.77, "lower_mark_eV": -11.5, "upper_mark_eV": -2.6}, "Sb 5p": {"electrons_per_atom": 3.1, "centre_eV": -4.12, "lower_mark_eV": -6.9, "upper_mark_eV": -0.6}}, "states_at_the_fermi_level_per_eV_per_atom": 0.36, "mean_states_per_eV_per_atom_in_ranges_from_the_fermi_level": {"−1.5 to 0 eV": 0.41, "−0.3 to 0 eV": 0.39, "0 to 0.3 eV": 0.36, "0 to 1.5 eV": 0.34}, "shares_at_the_fermi_level_percent": {"Pt 5d": 35, "Sb 5p": 33, "In 5p": 16, "Sb 5s": 4, "In 5s": 4, "the rest": 8}, "states_at_the_fermi_level_per_eV_per_atom_of_its_element": {"Pt 5d": 0.25, "In 5s": 0.06, "In 5p": 0.23, "Sb 5s": 0.062, "Sb 5p": 0.48}}, "structure": {"cell": {"a": 4.145, "c": 5.481}, "sites": [["Pt", "2g", 0, 0, 0.2514], ["In", "1c", "1/3", "2/3", 0], ["Sb", "1f", "2/3", "1/3", 0.5]], "relaxed_in": "r²SCAN", "starting_structure": "a calculated one, made by putting other elements into a structure from the Materials Project or the Crystallography Open Database and relaxing it with the learned potential PET-OMat"}, "ground_state": {"method": "r²SCAN", "program": "our DFT code", "energy_above_hull_meV_per_atom": 0, "magnetic_order": "none"}, "notes_on_the_results": {"notes": ["Part of In 5p lies far down, among the s bands, which pull its lower mark down to −8.6 eV, so that isn't given as a value.", "Within 1.5 eV of the Fermi level the density of states, per eV and atom and averaged over about 0.1 eV, is highest (0.48) at −1.30 eV. Within 1.5 eV of the Fermi level it is lowest (0.26) at +1.35 eV."]}, "run_times": {"this_property": ["Our DFT code, r²SCAN single point with density of states (4 atoms, 700 k-points, 3,888-point k-mesh for the density of states): 29 s on 4 vCPUs (AMD EPYC)."]}}